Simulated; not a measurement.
{"formula": "C8H6CuN8", "space_group": "C2/c", "property": "band gap", "method": {"name": "HSE06, without phonons or spin–orbit coupling", "program": "dft", "known_error": "In our tests on 44 magnetic insulators of 3d metals, HSE06 missed the measured gap, mostly an edge of absorption, by 0.7 eV on average, and was usually too wide."}, "notes": ["Excitations within a partly filled d shell can absorb light far below this gap.", "Coordinates of k are in the reciprocal axes of the conventional cell.", "The remaining notes are on the crystal's structure and ground state.", "r²SCAN+rVV10 can choose the wrong magnetic order, or give one to a crystal that really has none."], "caution": "The crystal's structure or ground state is in some doubt; see the notes after the results.", "values": {"band_gap_eV": 3.71, "gap_type": "direct", "valence_top_at": "zone-boundary point k = (0.5, 0.5, 0.5)", "conduction_bottom_at": "zone-boundary point k = (0.5, 0.5, 0.5)", "least_direct_gap_eV": 3.71, "sizes_of_the_largest_moments_within_atomic_spheres_μB": {"Cu": 0.75}}, "structure": {"cell": {"a": 12.884, "b": 7.354, "c": 11.743, "beta": 86.58}, "sites": [["Cu", "4a", 0, 0, 0], ["C", "8f", 0.138, 0.2672, 0.3524], ["C", "8f", 0.1615, 0.4603, 0.1876], ["C", "8f", 0.1959, 0.3984, 0.2916], ["C", "8f", 0.2127, 0.0357, 0.6645], ["N", "8f", 0.0534, 0.2255, 0.9191], ["N", "8f", 0.091, 0.1543, 0.401], ["N", "8f", 0.131, 0.5101, 0.1017], ["N", "8f", 0.1363, -0.018, 0.6289], ["H", "8f", 0.0071, 0.3116, 0.5936], ["H", "8f", 0.1035, 0.2936, -0.0322], ["H", "8f", 0.0903, 0.195, 0.8426]], "relaxed_in": "r²SCAN+rVV10", "starting_structure": "a calculated one from the Materials Cloud three-dimensional crystals database, as copied in the data set Massive Atomic Diversity"}, "ground_state": {"method": "r²SCAN+rVV10", "program": "dft", "energy_above_hull_meV_per_atom": 328, "band_gap_eV": 1.85, "magnetic_order": "ferromagnetic", "kind_of_order_is_decided_in_this_method": false}, "notes_on_the_results": {"notes": ["Both edges belong to the minority spin.", "The valence bands are as high at Γ, to within 0.01 eV.", "The remaining notes are on the crystal's structure and ground state.", "The crystal's relaxation moved far from the starting structure.", "The magnetic order is undecided, since the lowest states are too close to rank with confidence."]}, "run_times": {"this_property": ["HSE06 single point with band energies (46 atoms, 18 k-points, bands at 5 k-points, spin-polarised): 79 s on 16 vCPUs (AMD EPYC)."]}}